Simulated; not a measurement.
{"fragment": "Al(C2H5)Cl", "formula": "AlC2H5Cl", "face": "Al₃Ti(110)", "about": "Part of a network of reactions for the thermal atomic layer deposition of Al3Ti on itself. The slab was cut from the crystal at rev-vdW-DF2's lattice (a = 3.833, c = 8.610 Å), and is 8.1 Å thick, with its lowest 57% of atoms held and Al outermost. In rev-vdW-DF2 it had the lowest surface energy of 23 endings of 9 low-index faces that aren't polar, each in its smallest cell, at chemical potentials midway between those of the film's equilibria with its two neighbouring solids. In rev-vdW-DF2's tests of this slab with Cl, CO and an adatom, a finer k-mesh than the energies' moved an energy of adsorption by up to 0.03 eV (1.9%), a wider cell (where the site was the same) by 0.007 eV (0.5%), and more held layers by 0.07 eV (4.5%), where the percentages are of those energies' mean size.", "method": "Plane-wave PAW DFT. rev-vdW-DF2 made the structures and vibrations, from starts that learned potentials proposed, and r²SCAN+rVV10, optB88-vdW and RPBE are single points on those structures. optB88-vdW is close kin to rev-vdW-DF2, so their agreement shows little, and RPBE has no dispersion, so it binds large fragments too weakly. A star marks what is adsorbed. Each fragment is alone in its cell on a clean face, where a film that grows is crowded and rough. Energies are electronic, with no zero-point energy unless they say so. The slab is Al66Ti18, with its lowest 48 atoms held, in a cell of 1.40 nm² by 25 Å, with a dipole correction. Its k-mesh is 2×2 shifted for structures and 3×3 shifted for energies, which are extrapolated from a Gaussian smearing of 0.2 eV. Each energy had a search for lower electronic states. rev-vdW-DF2's also tested for a magnet, and the other methods have spin only where it found one. Free molecules and solids were relaxed in rev-vdW-DF2 too, in cells and meshes of their own, and each method has one cutoff for them and the slab. Atoms count as bonded within 1.22 times the sum of their covalent radii plus 0.1 Å, and hollows of different stacking aren't told apart. Wavenumbers are with the slab held still, so by the reduced mass the stretch of a bond to one of its atoms is too low, by up to about half where that atom is much the lighter.", "search": "The learned potential PET-MAD relaxed 112 starts, which were made by docking it at random sites. It then tried 64 changes to the lowest. Another learned potential relaxed 144 more starts. DFT relaxed 5 of the proposed structures.", "known_errors": ["Against 9 binding energies of H, O and small molecules on Ru, Rh and Ir, derived from measurements, the mean absolute error was 0.33 eV (29% of the mean size) in rev-vdW-DF2, 0.49 (43%) in r²SCAN+rVV10, 0.33 (29%) in optB88-vdW and 0.29 (25%) in RPBE. In rev-vdW-DF2, all of them were too strong. RPBE's error is mostly that of NH₃ and two alkanes, which it binds too weakly or not at all. In rev-vdW-DF2, 7 differences between them of over 0.2 eV (0.61 on average) were 25% off, and 100% had the right sign. So rev-vdW-DF2 missed our pass mark (0.2 eV and 25%, with differences under 50% off and 85% right in sign). Trends between faces are barely tested. No measured case had a halogen, a precursor or a large ligand, or was on Mo or a compound.", "In all 26 whole reactions that were checked against tabulated enthalpies (of metal halides, carbonyls and RuO₄), all four methods put the way from the gaseous precursor to the film too far uphill, by a mean 1.6 to 1.9 eV a molecule (47% to 57% of the mean size). Their spread doesn't show this error, and how it's shared among the steps is unknown.", "A random 75 early fragments were searched again, about three times as hard and from another seed. In rev-vdW-DF2 that found a state over 0.1 eV lower (3% of a mean formation energy) in 6 of them, by at most 0.8 eV. The larger ones among them had had about 50 to 65 starts on PET-MAD, where later ones have 112."], "first_starts_that_became_something_else_on_PET-MAD": {"Al(C2H5)* + Cl*": 3}, "formation_energy_eV": {"reaction": "Al(solid) + 2 CH4(g) + HCl(g) → Al(C2H5)Cl* + 2 H2(g)", "rev-vdW-DF2": -0.95, "r²SCAN+rVV10": -0.9, "optB88-vdW": -1.11, "RPBE": -0.12, "range": "0.99 eV, 129% of their mean size (0.21 eV without RPBE)", "signs": "agree"}, "in_rev-vdW-DF2": {"bonded": "Al to 4 Al and 1 Ti; Cl to 1 Al", "bonds_to_the_slab_Å": {"Al1–Ti(s)": [2.68], "Al1–Al(s)": [2.87, 2.94, 2.97, 3.01], "Cl9–Al(s)": [2.38]}, "own_bonds_Å": {"Al1–C2": 1.99, "C2–H3": 1.1, "C2–H4": 1.11, "C2–C5": 1.54, "C5–H6": 1.1, "C5–H7": 1.1, "C5–H8": 1.1, "Al1–Cl9": 2.41}, "bader_charge_e": -0.56, "bader_charges_e": {"Al1": 1.04, "C2": -0.66, "H3": -0.01, "H4": -0.03, "C5": 0.03, "H6": -0.01, "H7": -0.03, "H8": -0.01, "Cl9": -0.88}, "work_function_eV": {"clean": 4.3, "with_it": 4.38}, "d_band_centre_of_the_bonded_atoms_when_clean_eV": 1.23, "largest_move_of_a_slab_atom_Å": 0.12, "structure_Å": "Al1 0.00 0.00 1.41; C2 -0.95 0.60 3.05; H3 -0.19 0.74 3.83; H4 -1.40 1.59 2.88; C5 -2.03 -0.39 3.53; H6 -1.62 -1.39 3.70; H7 -2.84 -0.49 2.78; H8 -2.50 -0.06 4.47; Cl9 1.48 -1.61 2.42; Ti(s) 0.13 0.05 -1.26; Al(s) 1.51 2.20 0.00; Al(s) -1.25 -2.12 -0.05; Al(s) -1.26 2.25 -0.06; Al(s) 1.56 -2.13 0.10"}, "run_times": ["a search for a fragment's poses with the learned potential PET-MAD (93 atoms): 1,032 s on 16 vCPUs (Intel Xeon).", "relaxations with a learned potential, and not DFT (93 atoms): 11 s on one shared H100.", "rev-vdW-DF2 relaxation of a slab, 6 runs (84 to 93 atoms): 22 to 363 s each on 16 vCPUs (AMD EPYC, Intel Xeon).", "rev-vdW-DF2 single point on a slab, with a search for lower electronic states, 3 runs (84 to 93 atoms): 16 to 228 s each on 16 vCPUs (AMD EPYC).", "r²SCAN+rVV10 single point on a slab, with a search for lower electronic states, 2 runs (84 to 93 atoms): 87 to 124 s each on 16 vCPUs (AMD EPYC).", "optB88-vdW single point on a slab, with a search for lower electronic states, 2 runs (84 to 93 atoms): 23 to 40 s each on 16 vCPUs (AMD EPYC).", "RPBE single point on a slab, with a search for lower electronic states, 2 runs (84 to 93 atoms): 21 to 28 s each on 16 vCPUs (AMD EPYC).", "rev-vdW-DF2 force constants of an adsorbate by finite differences in the DFT code, 2 runs (93 atoms): 308 to 893 s each on 16 vCPUs (AMD EPYC, Intel Xeon)."]}